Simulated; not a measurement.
{"formula": "Ba2AgCuS2F2", "space_group": "P-4m2", "property": "lattice thermal conductivity", "of": {"temperature_K": 300}, "method": {"name": "harmonic phonons by finite displacements in r²SCAN", "program": "Our DFT code for the forces and phonopy 4.13 for the interpolation, with our own scripts for the force constants and sums", "known_error": "In our tests of r²SCAN, 11 of 136 crystals with a measured structure had an imaginary mode, and in 7 crystals whose lowest mode was at 20i to 73i cm⁻¹, VASP's lay within 9 cm⁻¹ of it."}, "notes": ["The remaining notes are on the crystal's structure and ground state.", "r²SCAN puts Cu's and Ag's filled d levels too high, so such a compound's gap is typically 0.6 to 1.1 eV too narrow, and can close."], "values": {"conductivity_W_per_m_K": null}, "structure": {"cell": {"a": 4.184, "c": 9.2}, "sites": [["Ag", "1a", 0, 0, 0], ["Ba", "2g", 0, 0.5, 0.3279], ["Cu", "1b", 0.5, 0.5, 0], ["S", "2g", 0, 0.5, 0.8383], ["F", "1c", 0.5, 0.5, 0.5], ["F", "1d", 0, 0, 0.5]], "relaxed_in": "r²SCAN", "starting_structure": "a calculated one from the Open Quantum Materials Database"}, "ground_state": {"method": "r²SCAN", "program": "our DFT code", "energy_above_hull_meV_per_atom": 32, "magnetic_order": "none"}, "notes_on_the_results": {"notes": ["No conductivity was calculated, since the Boltzmann equation needs every phonon to be real.", "There are imaginary modes at 7 of the 7 wavevectors that were calculated. The lowest calculated mode is 60i cm⁻¹ at Z. It has 41% of its kinetic energy on Cu, 29% on S, 19% on Ag and 10% on Ba, and moves the atoms mostly perpendicular to c. Cu moves furthest. So the crystal would distort at 0 K, unless zero-point motion prevents it. Heat can make such a structure stable, which harmonic phonons can't show."]}, "run_times": {"this_property": ["Our DFT code, r²SCAN single point, 13 runs (8 atoms, 144 k-points): 8 to 25 s each on 4 vCPUs, summing to 4.0 min.", "Our DFT code, r²SCAN single point, 39 runs: from 10 s (16 atoms, 72 k-points) to 36 s (32 atoms, 36 k-points) on 16 vCPUs (AMD EPYC), summing to 13 min.", "Our DFT code, r²SCAN DFPT permittivity and Born charges with their ground state (8 atoms, 100 k-points, further k-points of its own for the field's response): 20 s on 4 vCPUs (AMD EPYC).", "phonopy, phonon spectrum and thermal properties from given force constants (8 atoms): 2 s on 4 vCPUs (AMD EPYC).", "phonopy, phonon density of states from given force constants (8 atoms): 1 s on 4 vCPUs (AMD EPYC).", "Together these used 3.6 vCPU-hours."]}}